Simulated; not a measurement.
{"formula": "Ba7Ta3O15", "space_group": "P1", "property": "piezoelectric response", "method": {"name": "r²SCAN, from the Berry phases and stresses of strained cells, the Born charges and the vibrations at Γ, at 0 K, with those charges from Berry phases, and with the electronic permittivity in HSE06, in its magnetic order", "program": "dft", "known_error": "In our tests of r²SCAN on three crystals like wurtzite, d₃₃ was 2 to 20% from the measured one, and a soft crystal's coefficients, or those whose electrons' and atoms' parts largely cancel, can be much further off; none of those tests was on a magnet."}, "notes": ["The coefficients are the independent ones of one domain, in Voigt's notation, with x along a and y in the plane of a and b. e is for a held strain, and d for a free crystal. Both change sign in the inverted crystal.", "The values leave out spin–orbit coupling.", "The remaining notes are on the crystal's structure and ground state.", "Where the moments lie on non-metals, the gap in r²SCAN can be far narrower than a hybrid functional's.", "r²SCAN can choose the wrong magnetic order, or give one to a crystal that really has none."], "caution": "The crystal's structure or ground state is in some doubt; see the notes after the results.", "values": {"largest_longitudinal_e_C_per_m2": null, "largest_longitudinal_d_pC_per_N": null, "largest_shear_d_pC_per_N": null, "size_of_hydrostatic_d_pC_per_N": null, "largest_longitudinal_g_mV_m_per_N": null, "largest_thickness_coupling_k2_percent": null, "largest_shear_thickness_coupling_k2_percent": null, "largest_clamped_film_e31f_C_per_m2": null, "largest_harvesting_figure_GPa": null, "e_C_per_m2": null, "d_pC_per_N": null}, "structure": {"cell": {"a": 9.007, "b": 10.622, "c": 10.641, "alpha": 79.57, "beta": 64.62, "gamma": 64.59}, "sites": [["Ba", "1a", 0, 0, 0], ["Ba", "1a", -0.0202, 0.9268, 0.6556], ["Ba", "1a", 0.0643, 0.1371, 0.2728], ["Ba", "1a", 0.1602, 0.332, 0.84], ["Ba", "1a", 0.1733, 0.4689, 0.1727], ["Ba", "1a", 0.2986, 0.5133, 0.4324], ["Ba", "1a", 0.3932, 0.7207, 0.0558], ["Ba", "1a", 0.4093, 0.9215, 0.6488], ["Ba", "1a", 0.5027, 0.1258, 0.2655], ["Ba", "1a", 0.6323, 0.1729, 0.5311], ["Ba", "1a", 0.6625, 0.3238, 0.856], ["Ba", "1a", 0.7265, 0.5164, 0.4435], ["Ba", "1a", 0.8129, 0.6518, 0.7078], ["Ba", "1a", 0.8212, 0.7292, 0.0651], ["Ta", "1a", 0.0886, 0.2238, 0.5696], ["Ta", "1a", 0.312, 0.6158, 0.7481], ["Ta", "1a", 0.4059, 0.8236, 0.3522], ["Ta", "1a", 0.4842, 0.0419, 0.958], ["Ta", "1a", 0.7188, 0.4259, 0.1355], ["Ta", "1a", 0.9345, 0.8238, 0.3555], ["O", "1a", 0.0444, 0.757, 0.1625], ["O", "1a", 0.0629, 0.0976, 0.7326], ["O", "1a", 0.1309, 0.5811, 0.708], ["O", "1a", 0.14, 0.826, 0.3619], ["O", "1a", 0.1539, 0.2983, 0.3801], ["O", "1a", 0.1444, 0.792, 0.8286], ["O", "1a", 0.2495, 0.0081, 0.4444], ["O", "1a", 0.3347, -0.025, 0.9274], ["O", "1a", 0.2962, 0.5026, 0.9052], ["O", "1a", 0.3294, 0.1886, 0.557], ["O", "1a", 0.3234, 0.1962, 0.0821], ["O", "1a", 0.3462, 0.7317, 0.5378], ["O", "1a", 0.4271, 0.9153, 0.166], ["O", "1a", 0.4283, 0.444, 0.6239], ["O", "1a", 0.4964, 0.4307, 0.1338], ["O", "1a", 0.5231, 0.1556, 0.8021], ["O", "1a", 0.5175, 0.6407, 0.2605], ["O", "1a", 0.5368, 0.6213, 0.7149], ["O", "1a", 0.6174, 0.8238, 0.3449], ["O", "1a", 0.7063, 0.8659, 0.8731], ["O", "1a", 0.6578, 0.3495, 0.3242], ["O", "1a", 0.6949, 0.0293, 0.9948], ["O", "1a", 0.7335, 0.5574, 0.9745], ["O", "1a", 0.7642, 0.8891, 0.547], ["O", "1a", 0.8335, 0.0135, 0.2883], ["O", "1a", 0.8809, 0.2655, 0.0267], ["O", "1a", 0.8954, 0.4684, 0.1641], ["O", "1a", 0.8858, 0.209, 0.5529], ["O", "1a", 0.9556, 0.3857, 0.6783], ["O", "1a", 0.9594, 0.6332, 0.4192]], "relaxed_in": "r²SCAN", "starting_structure": "a guess, made by putting other elements into another crystal's structure, and relaxing or resizing it with learned potentials"}, "ground_state": {"method": "r²SCAN", "program": "dft", "energy_above_hull_meV_per_atom": 21, "magnetic_order": "ferromagnetic", "kind_of_order_is_decided_in_this_method": false}, "notes_on_the_results": {"notes": ["Perturbation theory here doesn't take r²SCAN with spin, so the electronic permittivity, on which k² and g rest in part, is HSE06's. In our tests HSE06's electronic permittivity was 5% below the measured one in MnO, and 7 to 25% below PBEsol+U's in four oxides. A soft polar vibration may need a finer k-mesh than this calculation has, so the values are less certain than usual.", "The numbers that follow are only as calculated, and are too unsure to count as results. A small error in the forces would change the coefficients e by more than a quarter, mostly through the vibration at 31 cm⁻¹. That vibration's kinetic energy is 47% Ba, 43% O and 10% Ta. A soft polar vibration may need a finer k-mesh than is used for a cell of this size, so the error allowed for is 3 times the usual one.", "Piezoelectric stress coefficients, with x along a and y in the plane of a and b: e₁₁ = 0.04, e₁₂ = −0.01, e₁₃ = 0.07, e₁₄ = −0.08, e₁₅ = 0.16, e₁₆ = 0.01, e₂₁ = 0.09, e₂₂ = 0.17, e₂₃ = 0.04, e₂₄ = 0.10, e₂₅ = 0.04, e₂₆ = 0.17, e₃₁ = 0.06, e₃₂ = −0.13, e₃₃ = 0.20, e₃₄ = 0.02, e₃₅ = 0.04 and e₃₆ = −0.06 C/m².", "Elastic constants, with the atoms free and no field: C₁₁ = 142, C₁₂ = 50.8, C₁₃ = 57.2, C₂₂ = 134, C₂₃ = 51.8, C₃₃ = 144, C₄₄ = 28.2, C₅₅ = 29.2 and C₆₆ = 19.4 GPa, among others.", "The longitudinal e is largest in size along (x, y, z) = (0.60, 0.00, 0.80), at +0.28 C/m². Of that, +0.05 comes from the electrons with the atoms held, and +0.23 from the atoms' shifts, to which the vibration at 37 cm⁻¹ (59% Ba, 25% O and 16% Ta, by kinetic energy) gives +0.22.", "A plate's most nearly longitudinal thickness vibration has a coupling k² of up to 0.3%, with the plate's normal along (x, y, z) = (0.67, 0.00, 0.74). Along it, the stiffness against stretching is 126 GPa. A shear thickness vibration's k² is up to 0.5%, with the normal along (x, y, z) = (−0.32, 0.94, −0.15). Its motion is along (x, y, z) = (0.72, 0.25, 0.65), with an e of 0.20 C/m² in size and a stiffness at zero field of 28.4 GPa.", "In a film that its substrate holds in the plane, the transverse coefficient e₃₁,f, which is the charge on its faces for a stretch in the plane, is up to 0.32 C/m² in size, with the film's normal along (x, y, z) = (0.51, −0.50, 0.71). With that normal, e₃₁,f is −0.32 C/m² for a stretch along (x, y, z) = (0.53, 0.82, 0.20), against −0.13 for one across that. Of the −0.32, +0.01 comes from the electrons with the atoms held, and −0.33 from the atoms' shifts, to which the vibration at 57 cm⁻¹ (86% Ba, by kinetic energy) gives −0.24. The harvesting figure e₃₁,f²/ε is up to 0.44 GPa, with the normal along (x, y, z) = (0.54, −0.45, 0.71).", "The strain coefficients d are too unsure to count one by one, since together they would change by more than a quarter with C₁₁, C₂₂, … C₆₆ each 1 GPa stiffer and the vibrations stiffer by their likely error. Most of that change comes from the vibrations, the lowest of which is at 31 cm⁻¹. So stiffened, the largest shear coefficient would be 6.9 pC/N. The largest longitudinal d is less sensitive, and is 4.4 pC/N in size, with the field along (x, y, z) = (0.63, −0.48, 0.61). A plate's largest voltage coefficient g is less sensitive, and is 19.4 mV m/N in size, with the field along (x, y, z) = (0.68, −0.40, 0.62). The hydrostatic coefficient, which is the polarisation that an equal pressure on all sides gives, is less sensitive, and is 1.3 pC/N in size.", "Those oversensitive figures came out as follows: the largest shear coefficient 9.5 pC/N.", "A comparison in PBEsol, on the crystal relaxed again, gave no result. In PBEsol the least direct gap is only 0.26 eV, under our limit of 0.3 eV, below which the response to a field may not be converged. That relaxation, and any run in PBEsol with phonons or Berry phases, count in this record's times, but not in its values.", "The remaining notes are on the crystal's structure and ground state.", "The crystal's relaxation moved far from the starting structure.", "The magnetic order is undecided, since the lowest states are too close to rank with confidence."]}, "run_times": {"this_property": ["r²SCAN finite-difference Γ-point phonons with their ground state (50 atoms, 36 k-points, spin-polarised): 5.5 h on 16 vCPUs (Intel Xeon).", "r²SCAN single point with Berry-phase polarisation, 314 runs (50 atoms, spin-polarised): from 85 s (4×4×4 k-mesh) to 11 min (5×5×5 k-mesh) on 16 vCPUs, summing to 18 h.", "HSE06 single point (50 atoms, 12 k-points, spin-polarised): 6.4 min on 16 vCPUs (Intel Xeon).", "HSE06 DFPT permittivity and Born charges with their ground state (50 atoms, 12 k-points, further k-points of its own for the field's response, spin-polarised): 74 min on 32 vCPUs (Intel Xeon).", "PBEsol single point, 3 runs (50 atoms, spin-polarised): from 51 s (3×3×3 k-mesh) to 3.4 min (72 k-points) on 16 vCPUs (Intel Xeon), summing to 7.5 min.", "PBEsol relaxation (50 atoms, 36 k-points, spin-polarised, 10 steps): 3.8 min on 16 vCPUs (Intel Xeon).", "PBEsol single point with band energies, 2 runs (50 atoms, 72 k-points, spin-polarised): 6.3 min (bands at 59 k-points) and 6.7 min (bands at 127 k-points) on 16 vCPUs (Intel Xeon).", "Together these used 420 vCPU-hours."]}}